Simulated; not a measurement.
{"formula": "Rb3Ag2CeBr9", "space_group": "C2/m", "property": "magnetic ground state among collinear orders", "method": {"name": "r²SCAN+rVV10", "program": "dft", "known_error": "On compounds of Ce, Yb and the actinides in our tests, it told rightly whether a magnet has a net moment or is an antiferromagnet in 29 of 41, and gave moments to 30 of 43 that have no magnetic order. Its competing phases and elements may have used any of our builds. Put on one zero, their energies agreed within 0.13 meV per atom in nine of ten, but about one magnetic run in fifty ended in another state."}, "notes": ["The moments are spins alone, and a site's is that within a sphere whose radius is about 0.4 of its atom's shortest bond.", "A label such as Br2 counts that element's sites, in the structure's order.", "The polarisation is averaged over about 0.1 eV.", "r²SCAN leaves the 4f electron of trivalent Ce at the Fermi level, which can make an insulator a metal. A partly filled 4f shell has several states in r²SCAN, and a calculation can end in one that is up to 0.1 eV per atom above the lowest.", "Without a U, r²SCAN+rVV10 can turn an insulating oxide or halide with moments into a metal.", "r²SCAN+rVV10 can give a metal moments that are too large, or that the real one lacks, and can choose the wrong order.", "The moment on Ce is the spin alone, without the orbital moment, which opposes the spin and is usually larger."], "caution": "Some of these results are doubtful; see the notes after them.", "values": {"magnetic_order": "ferromagnetic", "kind_of_order_is_decided_in_this_method": false, "net_moment_μB_per_formula_unit": 0.94, "magnetisation_T": 0.022, "site_moments_μB": {"Ag": 0.08, "Ce": 0.57, "Br2": 0.08}, "spin_polarisation_at_fermi_level_percent": 28, "list_of_orders_from_another_structure_or_filling": [{"order": "parallel spins", "energy_meV_per_magnetic_atom": 0}, {"order": "spins opposed in 2/3 of the Ce–Ce pairs at 7.80 Å and none at 9.75 Å", "energy_meV_per_magnetic_atom": 4.8}, {"order": "spins opposed in 2/3 of the Ce–Ce pairs at 7.80 Å and all at 9.75 Å", "energy_meV_per_magnetic_atom": 4.9}, {"order": "spins opposed in none of the Ce–Ce pairs at 7.80 Å and all at 9.75 Å", "energy_meV_per_magnetic_atom": 9.8}]}, "structure": {"cell": {"a": 13.581, "b": 7.615, "c": 9.798, "beta": 91.13}, "sites": [["Rb", "2a", 0, 0, 0], ["Rb", "4i", 0.3368, 0, 0.7149], ["Ag", "4i", 0.3343, 0, 0.1564], ["Ce", "2c", 0, 0, 0.5], ["Br", "2b", 0, 0.5, 0], ["Br", "4e", 0.25, 0.25, 0], ["Br", "4i", 0.1385, 0, 0.2929], ["Br", "8j", 0.1132, 0.2586, 0.6376]], "relaxed_in": "r²SCAN+rVV10", "starting_structure": "a calculated one from the Alexandria database"}, "ground_state": {"method": "r²SCAN+rVV10", "program": "dft", "energy_above_hull_meV_per_atom": 41}, "notes_on_the_results": {"notes": ["By their coarse meshes of k-points, the list's energies can be several meV off.", "The runs in the list of orders had another structure, spin state or filling of the orbitals than the ground state, so their energies don't measure the coupling of its spins.", "The crystal's relaxation began in space group P-3m1 with 15 atoms in the primitive cell, and didn't keep that symmetry.", "The magnetic order is undecided, since the lowest states are too close to rank with confidence. One of them has a net moment of 0.5 μB per formula unit, and the values are for another.", "This is the lowest state found from ten collinear starts. The list's distances and energies, per Ce, are from rougher runs with fewer k-points, on the structure to which parallel spins first relaxed. With the two compared states relaxed and with the full k-points, the best other state lies 2.7 meV per Ce higher. The list leaves out the state without moments, which lies at +24.", "Parallel spins gain 65 meV per Ce on leaving the crystal's symmetry, under which the electrons share a degenerate level's orbitals equally. That comes from filling some of those orbitals rather than others, together with the distortion, and mostly from the filling if the atoms hardly move.", "Spin–orbit coupling, which the search of orders leaves out, splits an f shell's levels by itself, so the real crystal may gain nothing by distorting.", "The ground state's Fermi level lies about 0.2 eV below a gap of about 0.5 eV, with 2 holes between them for every 30 atoms. The majority spin has a gap of 0.73 eV, with the Fermi level within 0.05 eV of its lower edge."]}}